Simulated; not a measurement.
{"property": "adsorption energy beyond DFT", "adsorbate": "SiMe3(NMe2)", "adsorbate_name": "(dimethylamino)trimethylsilane", "adsorbate_formula": "C5H15NSi", "surface": "bare monoclinic ZrO₂(-111)", "series": ["Adsorption of trimethylsilyl compounds, Me3SiX, on bare monoclinic ZrO₂(-111), changing the group X", "Adsorption of SiMe3(NMe2) on bare oxides, changing the oxide", "Adsorption of SiMe3(NMe2) on monoclinic ZrO₂(-111), changing how the surface is ended"], "definition": "The energy of the slab with one adsorbate, less those of the relaxed clean slab and the free adsorbate, so that a negative one means binding. It has no zero-point, thermal or spin–orbit term.", "slab": "The slab was cut from the bulk crystal, with 3 trilayers, of which the lowest is held. Its back is bare and relaxed. Its cell has 72 O and 36 Zr, and one adsorbate on one side, which is 0.75 per nm².", "structures": "A value beyond DFT is from single points on r²SCAN+rVV10's lattice and structures, and not at its own minimum. The structure with the adsorbate is the lowest found in which it stays whole, from poses that learned potentials proposed. Its N is bonded to 1 Zr of the surface.", "methods": {"RPA": "Exact exchange and the RPA's correlation on PBEsol's orbitals, with PAW, cutoffs of 570 eV for the orbitals and 200 eV for the response, and the DFT code's own corrections for that cutoff and for the mesh. It takes the whole slab, without spin, in a cell 24 Å high, with the Γ point, and the free adsorbate in a box. rSE adds renormalised single excitations.", "the functionals": "Plane-wave PAW DFT, with a dipole correction and Gaussian smearing of 0.01 eV, extrapolated to none. r²SCAN+rVV10 relaxed the slabs at a cutoff of 570 eV with the Γ point. rev-vdW-DF2, RPBE-D3, HSE06-D3 and ωB97M-V are self-consistent single points on those structures, at 510 eV (570 for ωB97M-V). D3 is the dftd3 library's, with zero damping for RPBE and Becke–Johnson damping for HSE06. The free adsorbate is in a box, at Γ, relaxed from a conformer that the learned potential OrbMol chose. The DFT code's cutoffs are the middle of a smooth edge, and its single points have its search for lower electronic states. The slab's runs have no spin, and that with the adsorbate was tested for a magnetic state."}, "known_errors": {"beyond DFT": "This sort of face and adsorbate is unchecked against measurements. Against 13 measured energies of small molecules on bare TiO₂, RPA+rSE erred by 0.23 eV (29%) on average, nearly all by binding too strongly, which missed our marks; RPA erred by 0.06 eV (8%) on average, which met our marks; r²SCAN+rVV10 erred by 0.14 eV (18%) in the same cases. rSE can overshoot in bonds to a metal with an empty d shell. In 76 adsorptions on covalent faces, mostly weak ones (with a median of 0.4 eV), correcting a cluster to CCSD(T) moved RPA+rSE by 0.03 eV (6%) on average, and the RPA alone lay 0.09 eV (17%) from the result. In tests of convergence alone, a finer mesh or a higher response cutoff moved the RPA by 0.01 eV (1%) on average.", "the functionals": "Against 25 measured energies of small molecules on bare MgO, TiO₂ and ZnO, r²SCAN+rVV10 passed our check. It missed them by 0.12 eV on average (20% of their mean), always binding too strongly, and changes between like cases by 0.08 eV (23%). The other methods' errors in the energies were 9% in rev-vdW-DF2, 17% in RPBE-D3, 24% in HSE06-D3 and 19% in ωB97M-V. None of those adsorbates had Si, so this case counts as unchecked. In 76 adsorptions of molecules on silicon and, less often, its oxide and nitride, mostly weak ones, the mean differences from our values corrected to CCSD(T) were 8% (0.05 eV) for r²SCAN+rVV10, 10% for rev-vdW-DF2, 12% for ωB97M-V, 15% for RPBE-D3 and 17% for HSE06-D3. In 70 random cases, two searches that were at least as thorough as this one differed by over 0.05 eV in five (by up to 1.2 eV, or about 50%), and in a sixth only one of them found a minimum with the molecule whole. So a lower structure is missed in a few per cent or more. In 25 cases, 1.3 to 2 times the area moved the energy by 0.02 eV on average (1%), and 0.19 at most. In 27 cases on nine crystalline faces, a slab half as thick again moved it by 0.01 eV on average (1%) and 0.08 at most, but on rutile TiO₂(110) the thickness moved it by up to 0.3 eV (12%)."}, "adsorption_energy_eV": {"RPA+rSE": -1.38, "RPA": -1.13, "r²SCAN+rVV10": -1.34, "rev-vdW-DF2": -1.12, "RPBE-D3": -1.17, "HSE06-D3": -1.48, "ωB97M-V": -1.46}, "agreement": "All the methods agree on the sign.", "parts_of_RPA+rSE_eV": {"without_correlation": 0.53, "RPA_correlation": -1.66, "single_excitations": -0.25}, "structure": {"about": "In Å, from the slab's nearest atom, with z along the outward normal.", "cell_ang": [[11.97, 0.0, 0.0], [-4.981, 11.115, 0.0], [0.0, 0.0, 30.0]], "adsorbate": ["Si -1.14 2.29 2.61", "C 0.66 1.82 2.56", "H 0.94 1.45 1.57", "H 1.28 2.68 2.81", "H 0.89 1.03 3.28", "C -1.36 4.02 1.91", "H -1.17 4.75 2.71", "H -2.37 4.21 1.55", "H -0.61 4.23 1.15", "C -1.74 2.37 4.38", "H -2.75 2.79 4.46", "H -1.08 3.03 4.94", "H -1.74 1.40 4.89", "C -1.79 -0.29 2.31", "N -2.11 1.04 1.73", "C -3.55 1.28 1.92", "H -0.74 -0.53 2.11", "H -2.41 -1.04 1.82", "H -1.99 -0.32 3.39", "H -3.84 2.28 1.60", "H -3.86 1.12 2.96", "H -4.12 0.55 1.32"], "nearest_atoms_of_the_slab": ["O 0.00 0.00 0.00", "O -2.84 -1.05 -0.53", "O -2.78 2.81 -0.51", "Zr -1.57 4.35 -1.16", "Zr -1.62 0.89 -0.77", "O 0.47 4.90 -1.14", "O -0.31 2.56 -0.89", "O -5.72 3.69 0.00", "O -2.18 6.41 -0.54", "Zr -4.70 -0.62 -1.44", "O -5.86 1.19 -1.14", "Zr -4.64 2.86 -1.47", "Zr 1.61 3.09 -1.43", "O 3.47 2.69 -0.52", "O -3.49 0.96 -2.13", "O 0.58 7.40 0.00", "Zr -2.23 -3.09 -1.16", "O 2.90 -0.93 -0.45", "O 2.04 1.08 -1.96", "O -6.63 -1.14 -0.92", "O -3.61 4.80 -1.96", "Zr 1.00 -0.84 -1.46", "O -0.20 -2.52 -1.10"]}, "run_times": ["the RPA on PBEsol's orbitals, in the DFT code, 2 runs (108 to 130 atoms): 71 to 74 s each on one H200.", "the RPA on PBEsol's orbitals, for the free adsorbate, in the DFT code (22 atoms): 42 s on one H200."]}